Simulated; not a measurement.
{"material": "amorphous Al₅₅La₂₃Mg₂₂ oxynitride with 7% N", "nominal_atomic_percent": {"Al": 23.47, "La": 9.82, "Mg": 9.39, "N": 4.01, "O": 53.31}, "how_its_cells_were_made": "The learned potential PET-MAD-S 1.6 cooled 6 melts of about 102 atoms (starting temperature 3500 to 4000 K) at 77 to 87 K/ps, with its pressure corrected to DFT's, to 45% of their starting temperature, and then to 300 K in a few ps. VASP, in r²SCAN+rVV10 without spin, then relaxed each glass's atoms and volume at 0 K. Springs kept the hot anions from pairing. So fast a quench leaves more disorder than a real glass has, and the composition may really crystallise or unmix.", "cell": "Number 1 of 6. One cell's values scatter about the glass's.", "atoms_in_the_cell": {"Al": 24, "La": 10, "Mg": 9, "N": 4, "O": 54}, "structure": {"method": "A learned potential's quench, last relaxed in r²SCAN+rVV10 by our DFT code.", "cubic_cell_side_angstrom": 10.988, "positions_angstrom": {"Al": [[6.23, 6.33, 2.18], [4.31, 8.51, 6.2], [0.21, 2.47, 2.04], [3.77, 4.36, 6.84], [8.37, 1.56, 5.46], [7.57, 2.15, 8.38], [1.08, 10.59, 1.35], [8.6, 6.84, 6.77], [9.5, 4.55, 8.85], [2.84, 1.78, 0.01], [0.48, 1.27, 4.56], [3.04, 6.22, 1.14], [3.56, 9.91, 1.45], [9.16, 0.22, 2.74], [5.13, 7.92, 10.88], [0.83, 6.49, 3.61], [10.57, 1.94, 7.66], [10.22, 9.12, 4.87], [3.55, 1.86, 4.43], [5.56, 0.65, 6.38], [6.07, 6.08, 4.99], [10.92, 9.87, 9.14], [9.62, 9.42, 0.18], [1.84, 9.73, 4.24]], "La": [[9.48, 4.43, 4.06], [6.62, 0.31, 0.41], [6.19, 2.68, 3.09], [7.73, 9.72, 7.68], [5.56, 4.15, 10.55], [7.97, 6.92, 9.99], [1.79, 4.27, 9.5], [6.4, 9.69, 3.98], [2.05, 10.97, 7.1], [0.82, 7.03, 6.91]], "Mg": [[8.51, 3.95, 0.58], [1.41, 3.81, 5.61], [2.58, 3.85, 2.28], [4.29, 2.02, 8.65], [6.96, 4.04, 6.71], [1.94, 8.43, 10.18], [5.32, 6.6, 7.95], [8.95, 7.77, 2.57], [10.78, 6.37, 0.71]], "N": [[9.85, 6.02, 7.84], [7.73, 3.93, 8.88], [9.37, 8.41, 6.23], [0.43, 9.72, 10.92]], "O": [[3.72, 7.53, 7.49], [9.69, 3.33, 2.0], [0.74, 8.11, 4.35], [2.1, 4.96, 7.15], [4.59, 1.87, 10.64], [9.82, 5.1, 10.56], [2.17, 5.85, 2.66], [1.52, 2.77, 0.9], [4.13, 3.99, 8.53], [7.2, 5.52, 0.94], [7.68, 3.11, 5.0], [4.06, 0.68, 7.35], [0.37, 10.46, 5.08], [3.88, 2.64, 2.9], [0.84, 2.93, 3.66], [7.35, 0.22, 5.81], [10.75, 3.31, 8.68], [0.59, 2.07, 6.21], [7.17, 7.36, 7.75], [3.42, 4.6, 0.57], [5.54, 9.77, 6.48], [7.45, 0.66, 2.95], [5.26, 7.61, 5.01], [9.66, 1.31, 4.29], [5.1, 10.21, 2.1], [3.3, 3.18, 5.6], [5.43, 6.52, 9.86], [2.62, 0.3, 0.85], [5.08, 1.07, 4.73], [9.3, 9.53, 3.43], [7.4, 0.64, 9.21], [0.46, 5.41, 4.96], [5.3, 5.17, 6.39], [4.69, 6.94, 1.41], [10.9, 0.36, 8.26], [2.32, 2.02, 9.33], [7.11, 7.62, 2.93], [1.69, 6.65, 0.01], [6.59, 8.85, 10.66], [9.4, 7.79, 0.71], [5.94, 5.17, 3.48], [7.77, 5.78, 5.56], [2.24, 0.69, 4.4], [1.21, 8.93, 8.38], [9.3, 9.2, 9.41], [2.92, 9.29, 5.51], [2.1, 9.54, 2.48], [0.03, 0.69, 2.29], [8.9, 1.93, 7.13], [3.65, 8.88, 10.99], [10.32, 6.3, 2.69], [8.86, 10.71, 1.03], [6.13, 2.19, 7.31], [6.98, 2.72, 0.88]]}}, "density": {"method": "The volume that VASP's r²SCAN+rVV10 gave after the learned potential's quench.", "known_error": "It was 4% from the measured density (root mean square) in 45 oxide glasses and dense films.", "g_per_cm3": 3.97}, "thermal_conductivity": {"method": "Calculated by the harmonic theory of Allen and Feldman, in r²SCAN+rVV10 without spin, by our plane-wave PAW DFT code. That relaxed the cell's atoms again at its volume, to 0.003 eV/Å, and found its force constants by perturbation theory, at 500 eV and Γ. They were interpolated to 4×4×4 wavevectors, with the long-ranged forces of the Born charges. A mode's diffusivity sums its couplings to the others by the heat flux, and we gave that sum's delta function a Gaussian's standard deviation of 1.3 meV, which is four spacings of the lower half of the modes. The modes have Bose–Einstein statistics, and the structure is frozen at every temperature. Anharmonicity, the long free paths of sound waves, any electrons' heat and a film's interfaces are left out.", "known_error": "It usually reads low, and it failed its check on films. For about 55 bulk oxide glasses at room temperature, it gave a median 0.8 of the measured value, and 0.65 to 1.1 for eight in ten. About a quarter of those were measured as diffusivities, which we multiplied by our own heat capacities. For 19 oxide and nitride films the median was 0.8 too, but that range was 0.5 to 1.6, and it predicted the changes between one laboratory's films no better than assuming none. In–Zn and In–Ga–Zn oxides read 0.45 to 0.75, and no oxide of Hf or Zr could be checked. Other temperatures are nearly unchecked, and the cold values can be much lower still, as Si₃N₄'s was at 100 K.", "at_300_k_w_per_m_k": 0.974, "along_x_y_and_z_at_300_k_w_per_m_k": [1.01, 0.967, 0.949], "by_temperature_w_per_m_k": {"100 K": 0.424, "150 K": 0.634, "200 K": 0.787, "250 K": 0.896, "300 K": 0.974, "400 K": 1.07, "500 K": 1.13, "600 K": 1.16}}, "dielectric_response": {"method": "Perturbation theory in r²SCAN+rVV10 by our DFT code, on a shifted 2×2×2 mesh, with the ions' part from the harmonic modes at Γ. One soft mode can dominate that part in a cell.", "known_error": "These weren't themselves checked against measurements. In 356 oxide cells both constants were a median 2% above those of a method in VASP, whose static constant erred by about 25% against measured oxides. That one was 1.6 to 1.8 times too high for five of nine films with much La or Zr, and only 0.4 to 0.6 of the four highest measured constants, those of Nb₂O₅, SrTa₂O₆, LaLuO₃ and a bismuth borate.", "electronic_dielectric_constant": 3.26, "static_dielectric_constant": 11.3, "mean_born_charges_e": {"Al": 2.61, "La": 3.88, "Mg": 1.97, "N": -2.32, "O": -2.03}}, "run_times": ["r²SCAN+rVV10 relaxation, perturbation theory with a field and Allen–Feldman sums in our DFT code (101 atoms): 440 s on 16 vCPUs (AMD EPYC)."]}